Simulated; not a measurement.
{"material": "Hf0.5Zr0.5O2 with Y on 6.25% of the cation sites, Gd on 6.25% of the cation sites and compensating vacancies on 3.12% of the O sites, stress-free", "series": ["Hf0.5Zr0.5O2 with 2 X on cation sites, 2 Gd on cation sites and 2 anion vacancies, in a cell of 32 formula units, stress-free: the element X changes", "Hf0.5Zr0.5O2 with n Y on cation sites, n Gd on cation sites and n anion vacancies, in a cell of 32 formula units, stress-free: the number n changes", "Fluorite oxides with 2 Y on cation sites, 2 Gd on cation sites and 2 anion vacancies, in a cell of 32 formula units, stress-free: the host changes", "Hf0.5Zr0.5O2 with 2 Y on cation sites, 2 X on cation sites and 2 anion vacancies, in a cell of 32 formula units, stress-free: the element X changes"], "method": "Plane-wave PAW DFT in our DFT code, with static nuclei, in a neutral periodic cell of 32 formula units, Hf14Zr14Y2Gd2O62. Structures were searched with the learned potential PET-MAD, which also proposed the steps, and relaxed on r²SCAN+rVV10's forces at the k-point (¼, ¼, ¼). Values in r²SCAN, PBEsol and LDA are each relaxed again in that functional, on its own lattice, and HSE06's are single points on the r²SCAN+rVV10 structures. Energies, gaps and charges are taken on four k-points that include Γ, after a search for lower electronic states, which also tries spin in the main method, and in the others if the gap is narrow. A gap is between the last filled and the first empty level there, a defect's included. The smooth cutoff is centred at 570 eV, or 510 eV in HSE06. The cell's edges are free and its angles held. The polar phase's long axis is a, its polar and spacer layers alternate along b, and its polar axis is c. Space groups are those of the pure oxides. The starting state was tested for a plateau by relaxing its atoms further, towards 0.001 eV/Å, and then its cell if they moved, and any fall of over 0.5 meV per formula unit was kept. The reversed states and any minimum on a route weren't tested so. The cations are in one fixed quasi-random arrangement. The 4f shell of Gd is held in the core. Coordinations are Hoppe's effective ones, with their weighted bond lengths. The dopants' and vacancies' sites aren't searched again in the reversed state, so it can differ in energy. Uniform reversal is a climbing elastic band on which the rows of anions along c are held in step, as is the ions' net shift along a and b. The atoms are otherwise free. A barrier is its top over the starting state. That top wasn't tested for a second unstable direction, so a lower way may lie beside it. The polarisation is half the charge that a reversal moves along c, by Berry phases. Those phases, and the images' and the reversed state's energies, are at (¼, ¼, ¼). The steepest slope is the field along c at which the band's own path would run downhill throughout. Nothing is relaxed in a field, so it only estimates the intrinsic coercive field. Real films switch by nuclei and moving walls, at lower fields. The free path holds no atoms, and its barrier depends on the cell's size. It was searched with PET-MAD, on which its way between the saddles rests. The other methods have only the saddle that is highest in the main one.", "known_errors": ["The checks against measurements give mean differences, for r²SCAN+rVV10 unless another method is named. Our marks were set beforehand. A value's is in brackets, and changes between compositions or stresses have to be within 50% of their size, with 80% going the right way.", "The polarisation by the tetragonal route, against spontaneous ones inferred from Y-doped HfO2 films: 12% off on 3 values (mark 20%). This met our marks.", "That polarisation, against √3 times the remanent one of (111) HfO2 films with Ce, Y or Zr: 2.1 times as large on 5 values (mark 20%); the changes are 46% off; 2 of 2 go the right way. This missed our marks. A remanent value counts only the part of a film that is polar and switches.", "The steepest slope of a uniform reversal's energy against its polarisation, on the route where it's least, against the coercive fields along c of (111) HfO2 films with Ce, Y or Zr: 7.7 times as large on 5 values (mark 50%). This missed our marks. Films switch by nuclei and moving walls.", "Barriers have no measured values. Other dopants weren't checked, nor the effects of vacancies or strain.", "VASP's r²SCAN+rVV10 differs by 4% on 22 barriers (of 74 meV per formula unit on average).", "In undoped crystals, on 24 barriers (of 106 meV per formula unit on average), the differences from the RPA are 5% for r²SCAN+rVV10, 7% for r²SCAN, 5% for PBEsol, 9% for LDA and 12% for HSE06.", "The free path is searched twice, the second time harder, and the lower sound one is kept. ", "Our DFT code warns that the Berry phases' mesh is coarse, but 2×2×4 k-points changed 15 polarisations by 0.3% at most.", "Another quasi-random arrangement of the dopants changed 48 uniform barriers by 11% on average, and 37 meV per formula unit at most."], "doubts": ["Some of these results are doubtful; see the notes after them."], "starting_state": {"r²SCAN+rVV10": {"a_b_c_A": [5.264, 5.082, 5.131], "volume_per_cation_site_A3": 34.31, "by_element": {"Y": {"bond_A": 2.289, "bader_charge_e": 2.25}, "Hf": {"coordination": 6.5, "bond_A": 2.122, "bader_charge_e": 2.72}, "Zr": {"coordination": 6.6, "bond_A": 2.143, "bader_charge_e": 2.68}, "Gd": {"bond_A": 2.316, "bader_charge_e": 2.2}, "O": {"coordination": 3.3, "bond_A": 2.145, "bader_charge_e": -1.36}}, "mean_anion_shifts_from_fluorite_A": {"tetragonal_along_a": 0.31, "polar_along_c": 0.24, "antipolar_along_c": 0.234}}, "gap_eV": {"r²SCAN+rVV10": 4.12, "HSE06": 5.25}}, "uniform_reversal": {"by the tetragonal structure": {"motion": "The threefold oxygens go back through their fluorite sites, and the same layers end polar.", "no_band_to_a_reversed_state": "In r²SCAN+rVV10 the reversed state relaxed to a structure nearer to the tetragonal phase. It ended 0.29 Å rms from the pure tetragonal phase, with 1 atom over 0.7 Å from its sites, and 17% of the way to the antipolar phase.", "r²SCAN+rVV10": {"tetragonal_minimum": "a distorted one, in which only 48% of the Hf and Zr that could have eight bonds keep them", "anions'_mean_travel_against_the_cations_A": 0.184, "effective_charge_of_an_anion_over_that_travel_e": -1.94, "images": {"charge_switched_uC_per_cm2": [0.0, 4.5, 9.5, 14.9, 21.2, 27.4, 32.3], "energy_meV_per_formula_unit": [0.0, 6.3, 18.2, 24.2, 17.9, 4.9, -2.3], "largest_force_left_eV_per_A": 0.06}}, "top": {"r²SCAN+rVV10": {"a_b_c_A": [5.204, 5.108, 5.137], "volume_per_cation_site_A3": 34.13, "by_element": {"Y": {"coordination": 7.0, "bond_A": 2.298, "bader_charge_e": 2.26}, "Hf": {"coordination": 6.4, "bond_A": 2.12, "bader_charge_e": 2.72}, "Zr": {"coordination": 6.5, "bond_A": 2.149, "bader_charge_e": 2.69}, "Gd": {"bond_A": 2.316, "bader_charge_e": 2.21}, "O": {"coordination": 3.3, "bond_A": 2.149, "bader_charge_e": -1.37}}, "mean_anion_shifts_from_fluorite_A": {"tetragonal_along_a": 0.237, "polar_along_c": 0.145, "antipolar_along_c": 0.112}}, "gap_eV": {"r²SCAN+rVV10": 4.3, "HSE06": 5.43}}}, "with the layers changing roles": {"motion": "The spacer layers turn polar as the polar ones turn into spacers. Halfway is the Pbcn structure, or the tetragonal one where the antipolar shift vanishes.", "no_band_to_a_reversed_state": "In r²SCAN+rVV10 the reversed state relaxed to a structure nearer to the tetragonal phase. It ended 0.29 Å rms from the pure tetragonal phase, with 1 atom over 0.7 Å from its sites, and 17% of the way to the antipolar phase."}, "across the cation planes": {"motion": "The threefold oxygens go on through a plane of cations, by the Pbcm structure. That moves charge the opposite way to the other two routes.", "barrier_meV_per_formula_unit": {"r²SCAN+rVV10": 166.8, "r²SCAN": 175.0, "PBEsol": 163.9, "HSE06": 191.9}, "polarisation_uC_per_cm2": {"r²SCAN+rVV10": 69.9, "r²SCAN": 70.4, "PBEsol": 70.1}, "steepest_slope_as_a_field_there_and_back_MV_per_cm": {"r²SCAN+rVV10": [21.2, 28.1], "r²SCAN": [22.2, 29.3], "PBEsol": [22.1, 26.9]}, "reversed_state's_energy_meV_per_formula_unit": {"r²SCAN+rVV10": 22.8, "r²SCAN": 23.4, "PBEsol": 21.2}, "r²SCAN+rVV10": {"anions'_mean_travel_against_the_cations_A": 0.77, "effective_charge_of_an_anion_over_that_travel_e": -2.01, "images": {"charge_switched_uC_per_cm2": [0.0, 15.2, 25.4, 38.4, 53.0, 67.9, 89.2, 106.5, 117.5, 125.6, 133.1, 139.9], "energy_meV_per_formula_unit": [0.0, 7.9, 40.4, 85.1, 129.3, 159.2, 166.7, 151.8, 123.9, 106.2, 73.6, 31.6, 22.8], "largest_force_left_eV_per_A": 0.04}}, "top": {"r²SCAN+rVV10": {"a_b_c_A": [5.292, 5.021, 5.086], "volume_per_cation_site_A3": 33.78, "by_element": {"Y": {"coordination": 6.6, "bond_A": 2.295, "bader_charge_e": 2.24}, "Hf": {"coordination": 6.0, "bond_A": 2.101, "bader_charge_e": 2.7}, "Zr": {"coordination": 6.3, "bond_A": 2.141, "bader_charge_e": 2.67}, "Gd": {"coordination": 6.4, "bond_A": 2.304, "bader_charge_e": 2.2}, "O": {"coordination": 3.1, "bond_A": 2.125, "bader_charge_e": -1.35}}, "mean_anion_shifts_from_fluorite_A": {"tetragonal_along_a": 0.342, "polar_along_c": 0.612, "antipolar_along_c": 0.611}}, "gap_eV": {"r²SCAN+rVV10": 3.67, "HSE06": 4.77}}}}, "lowest_free_path_found": {"search": "PET-MAD relaxed 2 paths, towards 1 reversed state. The one that was kept, by its r²SCAN+rVV10 top, began as the route across the cation planes, taken by single rows of oxygen. It has 13 high summits in PET-MAD, of which r²SCAN+rVV10 refined 1.", "barrier_meV_per_formula_unit": {"r²SCAN+rVV10": 63.6, "r²SCAN": 66.5, "PBEsol": 62.5, "LDA": 63.6, "HSE06": 71.4}, "r²SCAN+rVV10": {"barrier_eV_per_cell": 2.04, "barrier_over_the_lowest_uniform_one": 0.38, "rows_of_oxygen_at_the_top": {"under a fifth of the way": 1, "on their way": 2, "over four fifths of the way": 5}}, "top": {"r²SCAN+rVV10": {"a_b_c_A": [5.251, 5.074, 5.122], "volume_per_cation_site_A3": 34.12, "by_element": {"Y": {"coordination": 6.7, "bond_A": 2.284, "bader_charge_e": 2.25}, "Hf": {"coordination": 6.6, "bond_A": 2.126, "bader_charge_e": 2.72}, "Zr": {"coordination": 6.4, "bond_A": 2.137, "bader_charge_e": 2.67}, "Gd": {"coordination": 6.9, "bond_A": 2.332, "bader_charge_e": 2.2}, "O": {"coordination": 3.3, "bond_A": 2.141, "bader_charge_e": -1.36}}, "mean_anion_shifts_from_fluorite_A": {"tetragonal_along_a": 0.255, "polar_along_c": 0.761, "antipolar_along_c": 0.765}}, "gap_eV": {"r²SCAN+rVV10": 3.78, "HSE06": 4.9}}}, "changes": {"from": "Hf0.5Zr0.5O2, stress-free", "the barrier to uniform reversal across the cation planes, in meV per formula unit": {"r²SCAN+rVV10": 18.6, "r²SCAN": 13.2, "PBEsol": 11.5, "HSE06": 10.4, "methods_agree_on_the_sign": "yes among these, but there is no value in LDA"}, "the barrier on the lowest free path found, in meV per formula unit": {"methods_agree_on_the_sign": "yes"}, "the polarisation that reverses across the cation planes, in μC/cm²": {"r²SCAN+rVV10": 2.6, "r²SCAN": 1.9, "PBEsol": 3.1, "methods_agree_on_the_sign": "yes among these, but there is no value in LDA"}}, "r²SCAN+rVV10_structure_at_the_top_across_the_cation_planes": {"cell_A": [[10.585, 0.0, 0.0], [0.0, 10.041, 0.0], [0.0, 0.0, 10.172]], "fractional_positions": {"Y": "0.0095 0.0075 0.9813; 0.5116 0.5142 0.4697", "Hf": "0.0182 0.0094 0.4860; 0.9813 0.2395 0.7310; 0.0166 0.5111 0.4960; 0.9886 0.7300 0.2299; 0.2529 0.2339 0.4693; 0.2462 0.7273 0.4767; 0.4863 0.2441 0.2225; 0.4902 0.2308 0.7312; 0.5128 0.5144 0.9802; 0.4908 0.7428 0.2127; 0.7339 0.0169 0.7040; 0.7640 0.2254 0.9696; 0.7766 0.2535 0.4706; 0.7659 0.7293 0.9710", "Zr": "0.9847 0.2384 0.2315; 0.0128 0.5088 0.9770; 0.9778 0.7437 0.7370; 0.2341 0.0084 0.2124; 0.2337 0.0122 0.7251; 0.2629 0.2387 0.9644; 0.2361 0.5089 0.7295; 0.2640 0.7478 0.9724; 0.5160 0.0131 0.9907; 0.5262 0.0306 0.4703; 0.7394 0.0059 0.2346; 0.7382 0.5136 0.2412; 0.7296 0.5082 0.7113; 0.7693 0.7428 0.4719", "Gd": "0.2452 0.5033 0.2158; 0.4902 0.7468 0.7376", "O": "0.1326 0.1656 0.1055; 0.1261 0.1391 0.3526; 0.1227 0.1527 0.6024; 0.1244 0.1454 0.8463; 0.0501 0.4179 0.1959; 0.2029 0.4232 0.5139; 0.0552 0.4214 0.7164; 0.1877 0.4209 0.9714; 0.1209 0.6595 0.0966; 0.1215 0.6356 0.3558; 0.1196 0.6539 0.6070; 0.1239 0.6428 0.8498; 0.0589 0.9152 0.2171; 0.2179 0.9218 0.4921; 0.0552 0.9260 0.7039; 0.2041 0.9330 0.9912; 0.3767 0.1076 0.1032; 0.3767 0.1000 0.3499; 0.3781 0.1379 0.5942; 0.3825 0.0961 0.8537; 0.3539 0.3470 0.3352; 0.3199 0.3266 0.7701; 0.4210 0.3435 0.0465; 0.3825 0.6130 0.0951; 0.3827 0.6454 0.3521; 0.3633 0.6227 0.5992; 0.3754 0.5875 0.8543; 0.3155 0.8345 0.2092; 0.2936 0.8328 0.7659; 0.4569 0.8255 0.9793; 0.6268 0.1476 0.1054; 0.6261 0.1642 0.3540; 0.6288 0.1687 0.5931; 0.6233 0.1281 0.8488; 0.5662 0.4243 0.2514; 0.7064 0.4339 0.4829; 0.5481 0.4153 0.6966; 0.6683 0.3937 0.9644; 0.6282 0.6368 0.1005; 0.6305 0.6627 0.3468; 0.6321 0.6562 0.5955; 0.6324 0.6314 0.8553; 0.5550 0.9272 0.2573; 0.7006 0.9329 0.4688; 0.5426 0.9457 0.6599; 0.6928 0.9123 0.0119; 0.8691 0.1135 0.1091; 0.8811 0.0927 0.3564; 0.8780 0.1025 0.5978; 0.8622 0.0963 0.8427; 0.8091 0.3278 0.2620; 0.9600 0.3236 0.4731; 0.8058 0.3236 0.7090; 0.9341 0.3229 0.9543; 0.8713 0.6026 0.1008; 0.8838 0.5959 0.3560; 0.8770 0.6071 0.6023; 0.8700 0.5861 0.8458; 0.8148 0.8239 0.2446; 0.9518 0.8260 0.4782; 0.7917 0.8311 0.7313; 0.9417 0.8085 0.9443"}}, "notes_on_the_results": {"doubts": ["In LDA, the reversed state of the route across the cation planes relaxed to a structure nearer to the tetragonal phase. It ended 0.29 Å rms from the pure tetragonal phase, with 2 atoms over 0.7 Å from its sites, and 38% of the way to the polar phase."]}, "run_times": ["tighter r²SCAN+rVV10 relaxations of the phases in our DFT code, 12 runs (94 atoms): 66 to 205 s each on 8 vCPUs (Intel Xeon).", "one route's r²SCAN+rVV10 relaxations and elastic bands in our DFT code, with starts and steps from PET-MAD, 3 runs (94 atoms): 662 to 2,492 s each on 8 vCPUs (Intel Xeon).", "a search for paths with PET-MAD, and its r²SCAN+rVV10 saddles in our DFT code, 2 runs (94 atoms): 757 to 1,428 s each on 16 vCPUs (AMD EPYC, Intel Xeon).", "r²SCAN+rVV10 single points in our DFT code, with a search for lower electronic states and Bader charges (94 atoms): 3,972 s on 8 vCPUs (Intel Xeon).", "the phases, bands and saddle relaxed again in r²SCAN, in our DFT code, with steps from PET-MAD (94 atoms): 2,062 s on 8 vCPUs (Intel Xeon).", "tighter r²SCAN relaxations of the phases in our DFT code (94 atoms): 370 s on 8 vCPUs (AMD EPYC).", "r²SCAN single points in our DFT code, with a search for lower electronic states (94 atoms): 1,613 s on 8 vCPUs (Intel Xeon).", "the phases, bands and saddle relaxed again in PBEsol, in our DFT code, with steps from PET-MAD (94 atoms): 569 s on 8 vCPUs (Intel Xeon).", "tighter PBEsol relaxations of the phases in our DFT code (94 atoms): 279 s on 8 vCPUs (Intel Xeon).", "PBEsol single points in our DFT code, with a search for lower electronic states (94 atoms): 483 s on 8 vCPUs (Intel Xeon).", "the phases, bands and saddle relaxed again in LDA, in our DFT code, with steps from PET-MAD (94 atoms): 452 s on 8 vCPUs (Intel Xeon).", "tighter LDA relaxations of the phases in our DFT code (94 atoms): 203 s on 8 vCPUs (Intel Xeon).", "LDA single points in our DFT code, with a search for lower electronic states (94 atoms): 628 s on 8 vCPUs (Intel Xeon).", "HSE06 single points in our DFT code, with a search for lower electronic states (94 atoms): 1,724 s on 16 vCPUs (AMD EPYC).", "r²SCAN+rVV10 single points in our DFT code, with a search for lower electronic states and Berry phases (94 atoms): 1,774 s on 8 vCPUs (Intel Xeon).", "r²SCAN single points in our DFT code, with a search for lower electronic states and Berry phases (94 atoms): 922 s on 8 vCPUs (AMD EPYC).", "PBEsol single points in our DFT code, with a search for lower electronic states and Berry phases (94 atoms): 537 s on 8 vCPUs (AMD EPYC).", "r²SCAN+rVV10 single points in our DFT code, with a search for lower electronic states, 2 runs (94 atoms): 216 to 1,006 s each on 8 vCPUs (Intel Xeon)."]}